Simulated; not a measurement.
{"formula": "MgTi2O2(PO4)2", "space_group": "P2_1/c", "property": "large polarons", "method": {"name": "r²SCAN, by Fröhlich's model and Feynman's solution of it, from the band masses, the Born charges and the vibrations at Γ", "program": "dft", "known_error": "In our tests on six simple semiconductors and halides, the electrons' coupling lay within 20% of the value that follows from measurements in five (listed by Devreese, arXiv:cond-mat/0004497) and was half of it in CuCl (whose measured phonon we took from memory), and holes, edges of d or f bands and compounds of Pb, Bi or Po weren't tested."}, "notes": ["Masses are in electron masses, at the polar phonons' energy from each band edge, and α is the Fröhlich coupling. The model leaves out short-range forces, which can trap a carrier whatever its α.", "Here k is in the reciprocal vectors of the cell that is given.", "The remaining notes are on the crystal's structure and ground state.", "In a wide-gap oxide of Ti, V, Nb, Ta, Mo or W, the gap in r²SCAN is typically 0 to 15% below the measured edge of absorption, by our tests."], "values": {"electron_frohlich_coupling": 5.4, "electron_polaron_binding_meV": null, "electron_polaron_mass_m_e": null, "hole_frohlich_coupling": 4.64, "hole_polaron_binding_meV": 454, "hole_polaron_mass_m_e": null, "mean_longitudinal_polar_phonon_meV": 91}, "structure": {"cell": {"a": 7.36, "b": 7.404, "c": 7.323, "beta": 119.47}, "sites": [["Mg", "2a", 0, 0, 0], ["Ti", "4e", 0.2665, 0.2225, 0.793], ["P", "4e", 0.2444, 0.6216, 0.9947], ["O", "4e", 0.0593, 0.7481, 0.4134], ["O", "4e", 0.2139, 0.0034, 0.3136], ["O", "4e", 0.2313, 0.1607, 1.0015], ["O", "4e", 0.2592, 0.5083, 0.1768], ["O", "4e", 0.443, 0.7336, 0.0716]], "relaxed_in": "r²SCAN", "starting_structure": "a calculated one from the Materials Project"}, "ground_state": {"method": "r²SCAN", "program": "dft", "energy_above_hull_meV_per_atom": 0, "magnetic_order": "none"}, "notes_on_the_results": {"notes": ["ε∞ is 3.59 and ε₀ is 10.9, and 1/ε∞ − 1/ε₀, as a mean over directions, is 0.185. The longitudinal polar modes that screen most lie between 52 and 149 meV.", "Electrons, at Γ: the conductivity mass is 7.2, and α uses ⟨√m⟩² = 5.4. Summed over the polar modes, α is 5.40, and with a mean phonon of 91 meV the length √(ħ/2mω) is 2.8 Å. The polaron is bound by 535 meV, and its mass is 39. With the band's anisotropy, the coupling adds to the polaron's mass, to first order, as α = 5.91 would in a round band. By direction and band, the masses run from about 3.1 to 12 or more, so one mass stands for them only roughly. The polaron's binding and mass count as no value, and α is rough, since the length is too short for a model that treats the crystal as a continuum. Many carriers would lie further from the edge than the band was followed, so the conductivity mass and the polaron's mass are rough.", "Holes, at a point near k = (0.5, 0.43, 0): the conductivity mass is 4.1, and α uses ⟨√m⟩² = 4.0, over 2 bands. Summed over the polar modes, α is 4.64, and with a mean phonon of 91 meV the length √(ħ/2mω) is 3.2 Å. The polaron is bound by 454 meV, and its mass is 16. With the band's anisotropy, the coupling adds to the polaron's mass, to first order, as α = 5.55 would in a round band. The bands' mixing, which is left out, would make the polaron heavier. By direction and band, the masses run from about 1.8 to 12 or more, so one mass stands for them only roughly. The polaron's mass counts as no value, since at so strong a coupling it rises steeply with any error in α, and the carrier may trap itself. Many carriers would lie further from the edge than the band was followed, so the conductivity mass and the polaron's mass are rough.", "Each band within 0.12 eV of an edge is calculated out to 0.4 Å⁻¹ from it, and interpolated smoothly between the calculated directions. The conductivity mass is from the carriers' mean squared speed in those bands, by Boltzmann's weights. Their kT is set to two fifths of the phonons' energy, so that a parabolic band's current would be carried at that energy.", "For the coupling and the range of masses, a band is taken as a parabola in each direction, which understates α and the polaron's mass where it flattens further out. Where it doesn't reach the phonons' energy, the parabola is fitted where it comes nearest to that, and is rough. In the coupling, a split-off band counts by its Boltzmann factor at 300 K, or is left out if it's over 0.04 eV away and flat in some direction. A polaron's mass is the conductivity mass times the factor that Feynman's whole solution gives for the ellipsoid that best fits its band."]}, "run_times": {"this_property": ["r²SCAN DFPT Γ-point phonons, permittivity and Born charges with their ground state (30 atoms, 36 k-points, further k-points of its own for the field's response): 82 s on 16 vCPUs (AMD EPYC).", "r²SCAN single point with band energies, 2 runs (30 atoms, 36 k-points): 22 s (bands at 105 k-points) and 27 s (bands at 197 k-points) on 16 vCPUs (AMD EPYC).", "r²SCAN single point with band energies (30 atoms, 36 k-points, bands at 1 k-point): 16 s on 4 vCPUs (AMD EPYC).", "Together these used 36 vCPU-minutes."]}}